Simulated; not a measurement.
{"formula": "CaTiF5", "space_group": "P2_1/c", "property": "orbital make-up of the electronic states", "method": {"name": "r²SCAN+U (U = 1.4 eV on Ti), with Löwdin's projections of the states", "program": "our DFT code", "known_error": "In our tests on eleven compounds of Cr to Ni, VASP's U, which acts on other orbitals than our DFT code's, gave the d states 1 to 9 points more of the valence edge, in one made the lowest empty state another band's, and moved the d states' centre up by up to 0.4 eV and the anion's p down by up to 0.6 in the five where those were compared, while another choice of orbitals often changes a share by 10 to 60% of itself."}, "notes": ["Our DFT code projects the states on free atoms' orbitals, made orthogonal by Löwdin's method, and our own script averages over energy, so counts and shares are approximate.", "A shell's centre is the mean energy of the middle 80% of its filled states, over all its element's atoms, and its marks are the means around their 10% and 90% points. Its count includes its share of the bonds, so a formally empty shell has one too.", "What a shell has below the lowest energy that is counted, as in the 2s bands of N, O and F, is left out, so its count can be short.", "Energies are from the valence-band top, and states are counted down to −12 eV. A shell may have gaps between its marks, so its centre is a mean and needn't be a level. Weight in a distant band can pull a mark far out, and the centre too.", "The U lowers the filled states of the shell that it acts on and raises the empty ones, so these figures depend on its size.", "The shares of the highest filled and the lowest empty state are means over any states that are degenerate with them. Those within 0.3 eV can differ, since a flatter band nearby can outweigh that state.", "The rest of the states lies in shells that aren't named, such as most elements' outer s, or in no orbital, as between the atoms. Most metals' empty p shells aren't projected on, so their neighbours' counts and shares take in part of that weight.", "The empty d shell of Ca is projected on for the shares, and not for the counts.", "The d shell of Ca is wide enough to take in part of the neighbours' states, so its weight in the filled states can be too high.", "The remaining notes are on the crystal's structure and ground state.", "In our tests on five chlorides and bromides, the gap in r²SCAN with a U was up to 1.5 eV too narrow. We have tested no fluoride, whose gap may be several eV too narrow.", "r²SCAN+U can choose the wrong magnetic order, or give one to a crystal that really has none.", "A U can give moments to a compound with one d electron that really has none, as it does the metal SrVO₃, and VO₂, whose ions really pair."], "caution": "The crystal's structure or ground state is in some doubt; see the notes after the results.", "values": {"filled_shells": {"Ti 3d": {"electrons_per_atom": 1.9, "centre_eV": -3.67, "lower_mark_eV": -7.2, "upper_mark_eV": 0.0}, "F 2p": {"electrons_per_atom": 5.7, "centre_eV": -5.71, "lower_mark_eV": -7.1, "upper_mark_eV": -4.7}}, "shares_within_0.3_eV_of_the_valence_band_top_percent": {"Ti 3d": 85, "F 2p": 13, "the rest": 2}, "shares_within_0.3_eV_of_the_conduction_band_bottom_percent": {"Ti 3d": 88, "F 2p": 9, "Ca 3d": 1, "the rest": 2}, "shares_of_the_highest_filled_state_percent": {"Ti 3d": 82, "F 2p": 15, "the rest": 2}, "shares_of_the_lowest_empty_state_percent": {"Ti 3d": 90, "F 2p": 7, "Ca 3d": 1, "the rest": 2}, "other_spins_edge_below_the_valence_band_top_eV": 4.36, "other_spins_edge_above_the_conduction_band_bottom_eV": 0.67, "top_and_bottom_have_opposite_spins": false}, "structure": {"cell": {"a": 5.611, "b": 10.139, "c": 7.669, "beta": 109.6}, "sites": [["Ca", "4e", 0.0307, 0.0197, 0.2563], ["Ti", "4e", 0.395, 0.2464, 0.6005], ["F", "4e", 0.1069, 0.1174, 0.558], ["F", "4e", 0.1416, 0.1128, 0.0008], ["F", "4e", 0.3149, 0.6401, 0.3542], ["F", "4e", 0.3421, 0.1933, 0.3361], ["F", "4e", 0.3749, 0.6043, 0.8068]], "relaxed_in": "r²SCAN+U (U = 1.4 eV on Ti)", "starting_structure": "a calculated one from the Alexandria database"}, "ground_state": {"method": "r²SCAN+U", "program": "our DFT code", "energy_above_hull_meV_per_atom": 14, "magnetic_order": "ferromagnetic", "kind_of_order_is_decided_in_this_method": false}, "notes_on_the_results": {"notes": ["The remaining notes are on the crystal's structure and ground state.", "Another structure of this formula, a measured one (COD 1545629) in space group C2/c, lies 14 meV per atom below the crystal.", "The magnetic order is undecided, since the lowest states are too close to rank with confidence.", "The electrons with a U may settle in several states, and this is the lowest that a search found in this cell."]}, "run_times": {"this_property": ["Our DFT code, r²SCAN+U single point with density of states, 2 runs (28 atoms, 60 k-points, 528-point k-mesh for the density of states, spin-polarised): 2.3 to 2.8 min each on 16 vCPUs (AMD EPYC).", "Of these, the runs added for the analysis of the shells (methods run: r²SCAN+U) used 44 vCPU-minutes.", "Of these, the runs added for the analysis of the band edges (methods run: r²SCAN+U) used 36 vCPU-minutes.", "A calculation may also rest on runs that weren't added for it."]}}